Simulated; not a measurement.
{"material": "amorphous SiO₂/largely crystalline HfO₂ with an oxide layer of 75% Ca and 25% Sc", "family": "dipole layers between amorphous silica and largely crystalline hafnia", "design": {"dopant": "Ca", "codopant": "Sc", "share": 25}, "added_cations_1e14_per_cm2": {"Ca": 5.44, "Sc": 1.81}, "method": "Learned potentials made this structure. NEP89 quenched the two films, and PET-MAD relaxed them, and then, with every mass set to 25 u, melted the middle of the stack at 5000 K, held it at 3200 K for 4.5 ps, cooled it to 1400 K in 9 ps and then to 100 K, and relaxed it. r²SCAN at 500 eV (PAW, Γ point, dipole correction) then relaxed it for up to 12 steps, towards 0.12 eV/Å. Atoms tagged 0 stayed where the potentials put them, and those tagged 2 moved as one body. The undoped stacks' and crystalline oxides' values were calculated beforehand in the DFT code, with the same PAW files. A threshold shift is the vacuum step of a blank, which is the same stack with a layer of HfO₂, less this stack's.", "check_against_measurements": "This method missed its check: for six elements, differences between mean shifts were 0.32 V off, where 0.25 was allowed and predicting no change gives 0.44. That supports a large change's direction, and not its size. The other quantities are unchecked. No measured shift was compared for Ca. Measured with Sc alone, in other stacks: −0.05 V for a whole film of its oxide, with fixed charge taken out (Adachi et al., ECS Transactions 11(4), 157, 2007).", "limits": "There is no silicon channel, gate metal or fixed charge, and the layer was put at the interface by hand. The potentials have no explicit long-range electrostatics. PET-MAD's energies favour large dipoles more than r²SCAN's do, so it probably exaggerates differences between layers. The slab's free faces can set its gap. The melt's height is fixed by an assumed volume for each oxide, which the added thickness mostly repeats.", "note": "This is one small glass. Its step scatters from glass to glass by 0.6 to 1.2 V, depending on the layer, so only the mean of many is a prediction. A state's shares are as the DFT code divides it among the atoms, and another division would give other shares.", "zero_of_the_shifts": "The blank only adds HfO₂ to HfO₂, which should shift nothing, yet its vacuum step lies 0.26 ± 0.05 V from that of the stack with no layer, for an unknown cause. So the zero of these shifts is unsure by about that much, and those from the blank were mostly more negative than the measured ones.", "threshold_shift_of_all_cells_V": {"mean": -0.64, "standard_error": 0.078, "cells": 128, "mean_from_the_stack_with_no_layer": -0.376}, "r2SCAN": {"vacuum_step_hafnia_less_silica_eV": 0.175, "slab_gap_eV": 3.859, "highest_filled_state_shares": {"O": 0.95, "Si": 0.0, "Hf": 0.05, "Ca": 0.0, "Sc": 0.0}, "lowest_empty_state_shares": {"O": 0.7, "Si": 0.22, "Hf": 0.01, "Ca": 0.05, "Sc": 0.02}, "threshold_shift_V": -2.0, "largest_force_left_eV_per_angstrom": 0.167, "dopants": {"Ca": {"effective_coordination_number": 4.36, "oxygen_bond_angstrom": 2.308, "share_of_its_oxygens_on_Si": 0.65, "share_of_its_oxygens_on_Hf": 0.35}, "Sc": {"effective_coordination_number": 5.22, "oxygen_bond_angstrom": 2.068, "share_of_its_oxygens_on_Si": 0.27, "share_of_its_oxygens_on_Hf": 0.73}}, "Si_O_Si_bridges": 43, "oxygens_on_one_Si": 10, "O_O_bonds": 0}, "structure_from_the_learned_potentials": {"cell_angstrom": [10.5, 10.5, 29.0], "elements": "O Si O O O O O O Si Si O O O Si O O O Si O O Si O O O Si Si O Si Si Si Si O O O O O O Si Si O Si O Si O O O O O Si Si O O O Si O O O Si O O Si O Si O O Si Si O O O O O Hf O O O Hf O O O O O O O O O Hf O Hf O O O O O O O Hf O O O O O Hf O Hf O O O Hf O Hf Hf Hf O O O Hf O Hf Hf O O O Hf Hf O Hf O Hf O O Hf O O O Hf O Hf Hf Hf O Hf O O O Ca O Ca O O Sc O Ca Ca Sc O Ca O O Ca O", "tags": "11000011000111110101000110110001100010001001010111000100100101010110100021211122221122221212212211122111121222221212111121122122212211111212211111111111111111111", "positions_angstrom": [[0.258, 2.442, 10.39], [0.793, 1.122, 9.581], [7.84, 9.416, 5.949], [8.157, 5.403, 7.738], [1.144, 0.239, 6.195], [3.814, 4.537, 5.936], [7.149, 8.865, 10.404], [6.538, 0.888, 10.068], [5.002, 1.686, 6.471], [2.759, 5.348, 6.899], [5.724, 2.92, 5.725], [3.296, 9.545, 12.919], [4.674, 9.573, 10.585], [4.563, 9.0, 12.14], [8.829, 2.946, 12.268], [7.298, 7.176, 12.394], [7.448, 3.324, 9.246], [10.036, 3.528, 11.306], [1.737, 1.59, 8.318], [4.698, 7.388, 12.37], [8.158, 5.497, 6.11], [0.932, 2.723, 5.997], [3.029, 6.828, 6.317], [9.311, 4.672, 10.258], [10.166, 8.939, 12.191], [9.995, 9.21, 9.001], [10.001, 8.628, 10.564], [8.786, 3.042, 13.954], [6.322, 9.556, 6.515], [4.019, 7.942, 6.933], [8.679, 4.283, 8.788], [5.074, 5.567, 10.327], [0.458, 4.375, 12.292], [1.177, 5.092, 6.797], [6.14, 9.698, 8.133], [0.122, 8.522, 5.952], [1.575, 10.061, 15.008], [4.744, 5.787, 8.795], [5.435, 4.437, 6.18], [9.903, 0.354, 9.051], [5.908, 6.483, 13.026], [5.652, 0.36, 5.854], [0.051, 3.935, 6.575], [6.03, 6.486, 14.607], [9.838, 3.474, 7.97], [5.225, 3.0, 10.51], [8.956, 8.503, 7.988], [7.424, 2.327, 14.51], [1.984, 10.441, 13.488], [6.206, 2.323, 9.38], [4.578, 7.365, 8.369], [5.369, 8.294, 6.101], [9.338, 4.465, 5.621], [7.321, 8.768, 12.001], [8.583, 6.984, 5.71], [2.973, 9.179, 6.842], [1.829, 0.351, 10.464], [1.333, 9.26, 6.799], [5.412, 1.902, 8.016], [3.458, 3.914, 12.071], [9.041, 8.372, 6.367], [6.048, 9.508, 12.752], [1.845, 1.586, 6.698], [10.366, 7.691, 13.171], [5.596, 4.886, 7.742], [4.815, 4.347, 11.409], [6.074, 9.873, 9.722], [3.397, 1.702, 6.288], [0.65, 10.11, 12.603], [3.217, 5.222, 8.481], [0.969, 8.95, 8.356], [6.674, 5.241, 5.481], [6.527, 7.822, 23.093], [6.635, 9.431, 19.262], [10.483, 6.083, 23.466], [4.204, 4.178, 17.752], [7.819, 9.373, 17.47], [9.355, 2.514, 19.903], [2.425, 9.58, 23.513], [5.23, 9.571, 23.462], [2.744, 4.324, 21.689], [0.024, 4.335, 21.503], [4.186, 9.583, 19.925], [7.152, 0.885, 17.789], [2.426, 6.074, 23.507], [7.999, 0.825, 21.702], [6.525, 0.822, 23.089], [7.671, 9.576, 23.519], [0.407, 4.409, 19.373], [0.03, 0.826, 21.506], [1.708, 4.476, 17.78], [10.476, 2.587, 23.457], [2.749, 0.824, 21.698], [1.607, 7.995, 17.671], [5.28, 7.816, 21.504], [8.002, 7.829, 21.708], [2.859, 9.61, 18.363], [9.301, 7.648, 17.718], [4.118, 0.806, 17.937], [5.273, 4.321, 21.496], [2.419, 2.578, 23.508], [1.56, 0.558, 17.763], [5.587, 0.799, 19.325], [6.446, 9.321, 15.981], [2.802, 2.61, 17.905], [0.032, 7.84, 21.513], [9.769, 1.521, 17.62], [7.996, 4.33, 21.696], [3.864, 6.073, 21.98], [7.667, 2.576, 23.508], [9.114, 6.079, 21.992], [1.276, 4.328, 23.086], [2.915, 6.08, 17.926], [5.279, 0.818, 21.501], [1.45, 9.552, 19.781], [5.229, 6.067, 23.458], [5.547, 7.747, 19.432], [9.411, 9.654, 19.615], [0.211, 7.904, 19.331], [8.142, 5.973, 18.308], [5.224, 2.574, 23.455], [1.379, 6.215, 19.527], [4.232, 8.083, 17.914], [1.282, 7.829, 23.096], [1.276, 0.828, 23.091], [4.124, 6.052, 19.688], [3.865, 9.575, 21.985], [7.672, 6.072, 23.517], [9.109, 2.58, 21.983], [6.68, 5.972, 19.699], [10.481, 9.587, 23.477], [3.86, 2.575, 21.978], [4.148, 2.593, 19.835], [9.423, 4.384, 17.995], [6.72, 7.342, 17.574], [8.191, 2.622, 18.244], [8.58, 4.612, 14.369], [6.522, 4.323, 23.084], [0.209, 0.82, 19.354], [9.118, 9.579, 21.997], [2.75, 7.827, 21.701], [5.441, 4.232, 19.344], [1.41, 2.578, 19.434], [9.383, 6.159, 19.892], [6.66, 2.585, 19.61], [6.49, 4.284, 15.332], [5.852, 4.911, 12.577], [3.275, 1.71, 11.232], [10.12, 2.324, 14.546], [2.062, 2.464, 16.046], [0.516, 1.166, 16.022], [6.953, 4.289, 17.613], [1.816, 3.444, 13.934], [0.277, 8.312, 15.736], [5.257, 7.638, 16.159], [9.21, 9.897, 16.035], [7.606, 0.119, 14.584], [8.612, 9.521, 12.577], [2.434, 1.448, 13.248], [9.295, 5.863, 12.677], [3.626, 6.428, 16.108]]}, "structure_after_r2SCAN": {"cell_angstrom": [10.5, 10.5, 29.0], "elements": "O Si O O O O O O Si Si O O O Si O O O Si O O Si O O O Si Si O Si Si Si Si O O O O O O Si Si O Si O Si O O O O O Si Si O O O Si O O O Si O O Si O Si O O Si Si O O O O O Hf O O O Hf O O O O O O O O O Hf O Hf O O O O O O O Hf O O O O O Hf O Hf O O O Hf O Hf Hf Hf O O O Hf O Hf Hf O O O Hf Hf O Hf O Hf O O Hf O O O Hf O Hf Hf Hf O Hf O O O Ca O Ca O O Sc O Ca Ca Sc O Ca O O Ca O", "tags": "11000011000111110101000110110001100010001001010111000100100101010110100021211122221122221212212211122111121222221212111121122122212211111212211111111111111111111", "positions_angstrom": [[0.312, 2.433, 10.343], [0.807, 1.071, 9.567], [7.84, 9.416, 5.949], [8.157, 5.403, 7.738], [1.144, 0.239, 6.195], [3.814, 4.537, 5.936], [7.419, 9.071, 10.325], [6.51, 0.943, 10.08], [5.002, 1.686, 6.471], [2.759, 5.348, 6.899], [5.724, 2.92, 5.725], [3.443, 9.597, 12.762], [4.838, 9.383, 10.492], [4.74, 9.003, 12.084], [8.953, 3.078, 12.28], [7.541, 7.276, 12.176], [7.448, 3.324, 9.246], [10.112, 3.561, 11.249], [1.737, 1.59, 8.318], [4.927, 7.413, 12.445], [8.158, 5.497, 6.11], [0.932, 2.723, 5.997], [3.029, 6.828, 6.317], [9.357, 4.699, 10.21], [10.344, 9.093, 12.16], [9.995, 9.21, 9.001], [10.113, 8.652, 10.56], [9.037, 3.38, 13.973], [6.322, 9.556, 6.515], [4.019, 7.942, 6.933], [8.679, 4.283, 8.788], [5.177, 5.655, 10.298], [0.709, 4.402, 12.032], [1.177, 5.092, 6.797], [6.14, 9.698, 8.133], [0.122, 8.522, 5.952], [1.927, 10.251, 14.805], [4.744, 5.787, 8.795], [5.435, 4.437, 6.18], [9.903, 0.354, 9.051], [6.244, 6.552, 12.942], [5.652, 0.36, 5.854], [0.051, 3.935, 6.575], [6.555, 6.596, 14.482], [9.838, 3.474, 7.97], [5.178, 3.103, 10.468], [8.956, 8.503, 7.988], [7.693, 2.754, 14.648], [2.225, 10.617, 13.26], [6.17, 2.358, 9.392], [4.578, 7.365, 8.369], [5.369, 8.294, 6.101], [9.338, 4.465, 5.621], [7.52, 8.897, 11.926], [8.583, 6.984, 5.71], [2.973, 9.179, 6.842], [1.931, 0.407, 10.424], [1.333, 9.26, 6.799], [5.412, 1.902, 8.016], [3.619, 4.219, 12.144], [9.041, 8.372, 6.367], [6.214, 9.58, 12.645], [1.845, 1.586, 6.698], [10.654, 7.853, 13.111], [5.596, 4.886, 7.742], [4.984, 4.475, 11.425], [6.171, 9.902, 9.712], [3.397, 1.702, 6.288], [0.774, 10.313, 12.536], [3.217, 5.222, 8.481], [0.969, 8.95, 8.356], [6.674, 5.241, 5.481], [6.952, 8.04, 22.752], [7.059, 9.648, 18.98], [10.908, 6.302, 23.125], [4.925, 3.933, 17.248], [8.31, 9.589, 17.254], [9.79, 2.747, 19.572], [2.85, 9.798, 23.173], [5.655, 9.789, 23.122], [3.169, 4.542, 21.349], [0.449, 4.554, 21.162], [4.606, 9.797, 19.588], [7.602, 1.094, 17.493], [2.851, 6.292, 23.166], [8.425, 1.044, 21.361], [6.951, 1.041, 22.749], [8.097, 9.794, 23.178], [0.903, 4.617, 19.057], [0.456, 1.045, 21.165], [2.371, 4.7, 17.573], [10.901, 2.805, 23.116], [3.174, 1.043, 21.357], [2.066, 8.188, 17.305], [5.706, 8.035, 21.164], [8.427, 8.048, 21.368], [3.303, 9.838, 18.036], [9.772, 7.856, 17.379], [4.579, 0.963, 17.586], [5.698, 4.54, 21.156], [2.845, 2.797, 23.167], [2.013, 0.794, 17.475], [6.029, 1.013, 18.997], [6.943, 9.546, 15.717], [3.269, 2.749, 17.581], [0.457, 8.059, 21.173], [10.193, 1.721, 17.351], [8.421, 4.549, 21.356], [4.289, 6.292, 21.639], [8.092, 2.794, 23.167], [9.539, 6.298, 21.652], [1.701, 4.546, 22.745], [3.306, 6.474, 17.622], [5.704, 1.036, 21.161], [1.867, 9.749, 19.438], [5.654, 6.285, 23.117], [6.001, 7.944, 19.112], [9.811, 9.868, 19.228], [0.631, 8.122, 19.017], [8.605, 6.178, 17.992], [5.65, 2.793, 23.114], [1.806, 6.47, 19.224], [4.675, 8.323, 17.56], [1.707, 8.048, 22.755], [1.702, 1.046, 22.75], [4.571, 6.225, 19.248], [4.29, 9.793, 21.644], [8.097, 6.291, 23.176], [9.534, 2.798, 21.642], [7.121, 6.192, 19.384], [10.907, 9.806, 23.136], [4.285, 2.794, 21.638], [4.572, 2.795, 19.511], [9.948, 4.607, 17.664], [7.203, 7.598, 17.316], [8.633, 2.851, 17.918], [9.098, 4.962, 14.204], [6.947, 4.542, 22.744], [0.651, 1.055, 19.051], [9.543, 9.798, 21.656], [3.175, 8.045, 21.36], [5.89, 4.398, 18.984], [1.848, 2.782, 19.125], [9.819, 6.395, 19.562], [7.112, 2.789, 19.297], [6.23, 4.433, 15.457], [6.136, 4.979, 12.483], [2.841, 2.381, 10.958], [10.359, 2.529, 14.433], [2.422, 2.671, 15.769], [0.87, 1.317, 15.778], [7.437, 4.544, 17.381], [2.014, 3.667, 13.848], [0.586, 8.482, 15.444], [5.802, 7.881, 15.89], [9.663, 10.162, 15.798], [8.014, 0.529, 14.492], [8.796, 9.642, 12.552], [2.616, 1.638, 12.982], [9.636, 6.054, 12.432], [4.31, 6.394, 15.903]]}, "run_times": ["melt and quench of 2 cells with the learned potential PET-MAD, 64 runs (161 atoms): 2,062 to 7,058 s each on 4 vCPUs (AMD EPYC, Intel Xeon).", "r²SCAN relaxation, 128 runs (161 atoms): 92 to 856 s each on 16 vCPUs (AMD EPYC, Intel Xeon).", "HSE06 single point, 4 runs (161 atoms): 427 to 442 s each on 16 vCPUs (AMD EPYC)."]}